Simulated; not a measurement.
{"formula": "In2ZrBr6", "space_group": "P4/mnc", "property": "band gap under pressure", "method": {"name": "r²SCAN+rVV10, from cells of slightly less and more volume with the shape and atoms relaxed, at 0 K", "program": "dft", "known_error": "In our tests of r²SCAN on nine mostly stiff crystals without moments, the gap's dE/d ln V was on average 1.0 eV from the measured one and its dE/dP 7 meV per GPa, though a soft crystal's error per GPa can be many times that."}, "notes": ["The remaining notes are on the crystal's structure and ground state.", "A real form can lie above another if it is made at high pressure or temperature. DFT can also misrank two forms, as r²SCAN puts rutile above anatase, and hcp Co above bcc.", "The gap of a halide in r²SCAN+rVV10 is typically 25 to 35% too narrow, by our tests."], "caution": "Some of these results are doubtful; see the notes after them.", "values": {"gap_slope_with_pressure_meV_per_GPa": -169, "gap_slope_with_log_volume_eV": 3.4, "least_direct_gap_slope_with_log_volume_eV": 2.6, "hydrostatic_bulk_modulus_GPa": 20.2}, "structure": {"cell": {"a": 7.206, "c": 10.891}, "sites": [["In", "4d", 0, 0.5, 0.25], ["Zr", "2a", 0, 0, 0], ["Br", "4e", 0, 0, 0.2424], ["Br", "8h", 0.1943, 0.3071, 0]], "relaxed_in": "r²SCAN+rVV10", "starting_structure": "a calculated one from the Materials Project"}, "ground_state": {"method": "r²SCAN+rVV10", "program": "dft", "energy_above_hull_meV_per_atom": 6, "band_gap_eV": 2.34, "magnetic_order": "none"}, "notes_on_the_results": {"notes": ["With 2% less and more volume (steps of 0.02 in ln V), and the shape and atoms relaxed, the pressure changes by +0.43 and −0.38 GPa, which is a bulk modulus of 20.2 GPa. Each 1% of volume changes a by 0.37% and c by 0.26%.", "The r²SCAN+rVV10 gap changes by −69 meV when squeezed and by +67 meV when stretched, so dE/d ln V is 3.40 eV and dE/dP is −168.9 meV per GPa.", "The least direct gap changes by −52 meV when squeezed and by +52 meV when stretched, so its dE/d ln V is 2.60 eV and its dE/dP is −128.8 meV per GPa.", "A small strain leads to a lower energy, so the structure may be unstable, and these results are for it with its symmetry kept.", "The remaining notes are on the crystal's structure and ground state.", "The crystal lies 6 meV per atom above another structure of this formula, one from OQMD in space group P2_1/c."]}, "run_times": {"this_property": ["r²SCAN+rVV10 relaxation in a fixed cell, 7 runs (18 atoms, 64 k-points): from 9 s (1 step) to 21 s (4 steps) on 16 vCPUs (AMD EPYC), summing to 93 s.", "r²SCAN+rVV10 single point with band energies, 3 runs (18 atoms, 36 k-points, bands at 21 k-points): 8 to 16 s each on 16 vCPUs (AMD EPYC), summing to 33 s.", "Together these used 34 vCPU-minutes."]}}